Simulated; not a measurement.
{"material": "amorphous Sn₇₉Zn₂₁ oxide", "family": "amorphous oxide semiconductors", "design": {"base": "Sn", "second": "Zn", "second_percent": 21, "third": null, "third_percent": 0, "fourth": null, "fourth_percent": 0}, "nominal_atomic_percent": {"O": 64.16, "Sn": 28.32, "Zn": 7.53}, "method": "One cell of this glass, which learned potentials quenched from the melt and DFT then relaxed. One cell's values scatter about the glass's. Springs kept the hot anions from pairing. So fast a quench leaves more disorder than a real glass has, and the composition may really crystallise or unmix. VASP then calculated the cells in r²SCAN+rVV10 at one k-point, without spin. A cell counts as relaxed if no force is over 0.15 eV/Å. A learned potential proposes how the ions follow a strain or a field, and directions in which it slides are pinned. That can leave one cell's modulus a fifth too high. The moduli are Voigt's averages, an upper bound. Neighbours are counted within 1.32 times the cation's usual distance to its three nearest anions, and their means are over the cations. The mean bond length averages each kind of bond's median. The formation energy is from the elements' crystals and molecules, whose runs had their own cutoff and k-meshes, with no correction. The electrons' responses are plain r²SCAN's. ε∞ is from our DFT code, by perturbation theory on a 3×3×3 mesh, with the cells as VASP had relaxed them. The ions' part of κ is VASP's, with Born charges from a finite field at one k-point. The spectrum is VASP's, of independent electrons on a 3×3×3 mesh, with the empty bands raised by HSE06's shift. Tauc's line is fitted where α is 30,000 to 200,000 per cm, and no gap is given where it ends well below the cells' lowest transitions. The index is at 633 nm, from our DFT code's ε∞, with that spectrum's dispersion.", "check_against_measurements": {"summary": "Against measurements on dense films and bulk glasses of oxides and oxynitrides, this method's mean error, and its root-mean-square error in a change, were: density 1% low and 5% (45 cases); Young's modulus 18% low and 21% (29 cases); index 1% high and 3% (34 cases); dielectric constant κ 3% low and 37% (76 cases); Tauc gap 13% low and 23% (31 cases, and 1 with no value). Over amorphous materials of all sorts, they were 1% high and 2% for 50 bond lengths, and 1% high and 13% for 53 coordination numbers. No formation energy or thermal conductivity was compared. Those cases had ε∞ from VASP's finite field at one k-point, so the index and κ with our DFT code's ε∞ haven't been compared with measurements.", "properties": {"density": {"bar": "met", "least_change_taken_as_resolved": "12%"}, "Young's modulus": {"bar": "missed, with an error in a change of 21% (23% among films), against a bar of 11% and 64% for predicting no change", "least_change_taken_as_resolved": "26%"}, "refractive index": {"bar": "missed, with an error in a change of 4.1% among films, against a bar of 3.5% and 19% for predicting no change", "least_change_taken_as_resolved": "7%"}, "dielectric constant κ": {"bar": "missed, with an error in a change of 37% (45% among films), against a bar of 15% and 90% for predicting no change", "least_change_taken_as_resolved": "57%"}, "mean bond length": {"bar": "missed, with an error in a change of 2.7% among films, against a bar of 2% and 22% for predicting no change", "least_change_taken_as_resolved": "4%"}, "mean coordination number": {"bar": "missed, with an error in a change of 13% (15% among films), against a bar of 10% and 69% for predicting no change", "least_change_taken_as_resolved": "17%"}}}, "atoms_in_the_cell": {"O": 63, "Sn": 28, "Zn": 7}, "density_g_per_cm3": 6.494, "youngs_modulus_gpa": 143.772, "mean_coordination": 5.686, "mean_bond_length_angstrom": 2.057, "formation_energy_ev_per_atom": -1.731, "static_dielectric_constant": 15.75, "refractive_index": 2.125, "bulk_modulus_gpa": 126.334, "shear_modulus_gpa": 54.861, "electronic_dielectric_constant": 4.297, "hse06_gap_between_levels_at_gamma_ev": 2.454, "failures": [], "structure_from_the_learned_potential": {"cubic_cell_side_angstrom": 10.712, "positions_angstrom": {"O": [[9.785, 2.139, 3.598], [1.871, 1.478, 0.967], [2.872, 10.405, 8.519], [10.513, 0.006, 5.662], [0.445, 7.966, 4.072], [7.304, 2.382, 5.714], [1.207, 5.584, 0.598], [0.058, 3.931, 8.706], [9.043, 9.588, 9.295], [9.044, 1.489, 7.464], [0.364, 7.689, 9.177], [2.01, 4.434, 6.549], [1.151, 8.205, 1.47], [6.298, 6.604, 2.658], [5.759, 6.346, 8.824], [4.615, 2.987, 5.119], [6.878, 10.511, 7.219], [8.528, 8.324, 6.207], [0.217, 10.412, 2.736], [6.909, 0.832, 1.352], [8.368, 8.112, 3.647], [7.095, 6.875, 0.079], [3.027, 7.654, 3.214], [7.659, 3.792, 8.128], [9.637, 6.91, 1.177], [8.758, 6.125, 8.498], [10.406, 6.255, 6.345], [2.954, 3.401, 9.394], [3.728, 3.885, 1.219], [1.59, 5.371, 3.898], [4.415, 1.45, 3.03], [3.329, 6.606, 5.66], [0.414, 3.483, 1.93], [0.794, 1.226, 8.222], [1.401, 8.654, 6.896], [10.215, 3.327, 5.854], [4.397, 6.241, 0.651], [6.068, 8.978, 1.093], [5.969, 9.389, 9.33], [7.983, 5.154, 5.647], [4.176, 8.401, 7.713], [5.167, 1.688, 8.271], [4.58, 5.291, 3.699], [5.633, 9.354, 3.654], [3.298, 8.575, 10.325], [9.793, 5.515, 3.495], [3.257, 10.012, 1.876], [5.23, 4.885, 6.336], [6.035, 3.897, 10.7], [2.185, 2.828, 4.061], [6.733, 3.771, 2.952], [4.488, 0.738, 0.119], [9.611, 1.592, 0.325], [4.814, 10.613, 5.863], [8.708, 9.341, 1.096], [2.595, 1.627, 6.576], [8.125, 0.002, 4.498], [0.685, 10.246, 10.312], [5.9, 7.647, 5.605], [7.672, 1.261, 9.582], [2.999, 6.222, 8.732], [2.367, 10.413, 4.737], [8.576, 4.234, 0.211]], "Sn": [[4.862, 10.382, 7.88], [3.691, 1.259, 4.881], [7.355, 5.193, 9.631], [10.373, 8.572, 0.124], [2.937, 5.134, 10.462], [3.259, 4.541, 5.038], [6.408, 4.014, 4.919], [1.498, 10.644, 6.677], [5.209, 10.65, 2.041], [0.604, 6.498, 2.416], [7.073, 1.87, 7.707], [1.695, 3.036, 7.861], [9.426, 4.633, 7.289], [4.813, 7.406, 3.895], [2.289, 8.117, 8.624], [8.984, 6.749, 4.974], [9.174, 1.491, 5.42], [4.793, 6.618, 7.1], [5.228, 7.747, 10.298], [0.24, 3.814, 3.962], [5.445, 4.823, 1.835], [2.671, 10.588, 10.695], [9.842, 0.775, 9.215], [0.078, 1.481, 1.879], [6.82, 9.525, 5.433], [7.355, 10.224, 10.546], [1.879, 9.275, 3.116], [7.793, 7.632, 1.8]], "Zn": [[10.441, 4.375, 0.125], [7.689, 2.547, 0.647], [9.491, 7.868, 7.869], [1.412, 7.024, 5.6], [9.739, 9.584, 4.119], [4.665, 2.518, 10.046], [2.899, 2.523, 2.218]]}}, "structure_relaxed_by_dft": {"cubic_cell_side_angstrom": 10.699, "positions_angstrom": {"O": [[9.776, 2.125, 3.587], [1.867, 1.491, 0.928], [2.868, 10.398, 8.512], [10.507, 0.017, 5.638], [0.44, 7.947, 4.064], [7.294, 2.389, 5.707], [1.206, 5.576, 0.588], [0.056, 3.923, 8.695], [9.02, 9.569, 9.273], [9.029, 1.471, 7.455], [0.362, 7.682, 9.171], [2.001, 4.427, 6.534], [1.16, 8.184, 1.468], [6.299, 6.589, 2.662], [5.756, 6.34, 8.817], [4.604, 2.987, 5.114], [6.869, 10.496, 7.213], [8.512, 8.318, 6.205], [0.233, 10.401, 2.714], [6.913, 0.83, 1.381], [8.351, 8.112, 3.644], [7.094, 6.875, 0.077], [3.043, 7.644, 3.203], [7.655, 3.788, 8.116], [9.62, 6.9, 1.185], [8.747, 6.127, 8.492], [10.403, 6.238, 6.334], [2.957, 3.399, 9.371], [3.721, 3.886, 1.222], [1.602, 5.355, 3.875], [4.406, 1.453, 3.024], [3.327, 6.594, 5.659], [0.415, 3.483, 1.919], [0.789, 1.218, 8.214], [1.39, 8.642, 6.893], [10.204, 3.317, 5.849], [4.393, 6.239, 0.651], [6.054, 8.96, 1.106], [5.959, 9.381, 9.324], [7.976, 5.158, 5.625], [4.169, 8.392, 7.702], [5.152, 1.69, 8.256], [4.573, 5.284, 3.694], [5.628, 9.343, 3.661], [3.296, 8.564, 10.315], [9.783, 5.499, 3.496], [3.244, 10.015, 1.876], [5.246, 4.868, 6.356], [6.022, 3.901, 10.685], [2.165, 2.801, 4.054], [6.719, 3.754, 2.944], [4.503, 0.726, 0.12], [9.592, 1.583, 0.32], [4.804, 10.601, 5.856], [8.7, 9.334, 1.095], [2.587, 1.626, 6.566], [8.101, 0.014, 4.495], [0.679, 10.229, 10.3], [5.901, 7.625, 5.612], [7.646, 1.266, 9.578], [3.001, 6.211, 8.715], [2.369, 10.388, 4.733], [8.566, 4.229, 0.215]], "Sn": [[4.855, 10.37, 7.869], [3.684, 1.258, 4.873], [7.349, 5.19, 9.621], [10.365, 8.556, 0.134], [2.936, 5.126, 10.448], [3.247, 4.534, 5.024], [6.396, 4.014, 4.913], [1.495, 10.627, 6.661], [5.204, 10.637, 2.049], [0.603, 6.473, 2.404], [7.058, 1.871, 7.699], [1.691, 3.028, 7.847], [9.413, 4.637, 7.276], [4.82, 7.395, 3.901], [2.284, 8.104, 8.616], [8.995, 6.754, 4.968], [9.158, 1.494, 5.412], [4.781, 6.601, 7.1], [5.225, 7.74, 10.284], [0.241, 3.802, 3.956], [5.437, 4.819, 1.832], [2.674, 10.575, 10.678], [9.825, 0.766, 9.199], [0.081, 1.484, 1.866], [6.822, 9.504, 5.434], [7.336, 10.224, 10.545], [1.881, 9.251, 3.115], [7.783, 7.63, 1.799]], "Zn": [[10.432, 4.353, 0.095], [7.668, 2.551, 0.669], [9.447, 7.896, 7.888], [1.408, 7.013, 5.602], [9.714, 9.599, 4.072], [4.671, 2.513, 10.036], [2.887, 2.518, 2.207]]}}, "run_times": ["melt and quench on the learned potential PET-MAD-S 1.6, 6 runs (98 to 100 atoms): 2,431 to 4,675 s each on 16 vCPUs (AMD EPYC, Intel Xeon).", "r²SCAN response to a field in our DFT code, 4 runs (98 to 100 atoms): 27 to 37 s each on one H100."]}